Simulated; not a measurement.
{"formula": "TlNdS2", "space_group": "R-3m", "property": "lattice thermal conductivity", "of": {"temperature_K": 600}, "method": {"name": "the phonons' Boltzmann equation with three-phonon, four-phonon and isotope scattering, and wave-like tunnelling between branches, on forces from r²SCAN+rVV10", "program": "Our DFT code, phono3py 4.13 and FourPhonon 1.3, with our own scripts for the force constants", "known_error": "In our tests near 300 K, some in PBEsol, crystals that were too anharmonic for this method or had imaginary modes came out at 0.3 to 4 times the measured value."}, "notes": ["The crystal is taken as perfectly ordered, and any mixing of its elements on one kind of site, as in a solid solution, would usually lower the conductivity, and greatly if their masses differ widely.", "Wavevectors q are in the reciprocal axes of the conventional cell.", "The vibrations are calculated without spin–orbit coupling, which can shift them with such heavy atoms.", "Our tests of these vibrations against measurement had no crystal with a partly filled 4f shell in the core.", "The remaining notes are on the crystal's structure and ground state.", "Nd is calculated as trivalent, with its 4f electrons held in the core, so their moment and levels are left out. Its PAW file is pslibrary's, regenerated with an added f projector that was set by agreement with VASP.", "The gap in r²SCAN+rVV10 is typically 20 to 30% too narrow, by our tests.", "The ground state's values with spin–orbit coupling are our DFT code's without it, plus the changes that VASP finds in r²SCAN, since our DFT code can't add it with our PAW files that hold 4f electrons in the core."], "caution": "Some of these results are doubtful; see the notes after them.", "structure": {"cell": {"a": 4.145, "c": 22.288}, "sites": [["Tl", "3a", 0, 0, 0], ["Nd", "3b", 0, 0, 0.5], ["S", "6c", 0, 0, 0.2358]], "relaxed_in": "r²SCAN+rVV10", "starting_structure": "a calculated one from the Materials Project"}, "values": {"conductivity_W_per_m_K": null}, "ground_state": {"method": "r²SCAN+rVV10", "program": "our DFT code", "energy_above_hull_meV_per_atom": 0, "magnetic_order_without_4f_moments": "none"}, "notes_on_the_results": {"notes": ["The conductivity isn't settled, since at 600 K the calculated widths of its phonons are on average 10.0% of their frequencies, and we trust this perturbation theory only up to 8%. Without four-phonon scattering, whose calculated rates are unsure once they are so high, the mean width would be 5.4%. The fitted force constants give no imaginary phonon.", "The solution itself came to 0.91 W/(m K), as a mean over directions. That and the figures below may be far off, and count as no values. In our tests, crystals that were too anharmonic mostly came out at 0.4 to 0.9 times their measured conductivities, but CuI at 4 times. The force constants were fitted to the forces in 108 randomly displaced supercells, with Born charges found by perturbation theory in our DFT code with r²SCAN.", "By direction, the solution came to 1.06 W/(m K) in the plane of a and b, and 0.61 along c.", "The heat capacity is 1.48 MJ/(m³ K). In displacements as large as classical thermal motion's, the cubic forces are 30% of the harmonic ones. The strongest bonds set that figure, which says little of a loosely held atom. Over all the modes, most of which carry little heat, the phonons' widths are on average 10.0% of their frequencies, and would be 5.4% without four-phonon scattering. Four-phonon collisions make 30% of the scattering of those that carry the heat.", "Half of the heat is carried by phonons below 71 cm⁻¹, and nine tenths below 133, in a spectrum that reaches 278 and whose widest gap runs from 142 to 170. Half is carried by free paths of over 4.4 nm, in modes that hold 3.4% of the heat capacity. Half is carried by phonons that are faster than 2.0 km/s, and half by those that live longer than 2.1 ps. These medians follow whichever modes still carry the heat, so more scattering can raise them.", "By frequency, in steps of 25 cm⁻¹ from zero, the shares of the heat are 29, 9, 13, 20, 16, 4, 0, 3 and 3%, with 2% above 225. By branch, counted from the lowest at each wavevector, the first 6 carry 15, 12, 12, 8, 23 and 21%, and the other 6 together 9%.", "These are the 8 modes with the largest shares of the heat on this mesh of 3,969 wavevectors, each with its number of equivalent wavevectors, its frequency, speed and lifetime, and their joint share: branch 3 at q = (0, 0, 1/3), ×2, 17 cm⁻¹, 3.5 km/s, 46 ps, 2.8%; branch 3 at q = (1/21, 0, 0), ×6, 16 cm⁻¹, 3.5 km/s, 18 ps, 2.6%; branch 1 at q = (0, 1/21, 1/3), ×6, 13 cm⁻¹, 1.9 km/s, 59 ps, 2.5%; branch 2 at q = (1/21, 0, 1/3), ×6, 13 cm⁻¹, 2.0 km/s, 49 ps, 2.3%; branch 3 at q = (0, 1/21, 1/3), ×6, 22 cm⁻¹, 3.2 km/s, 13 ps, 1.6%; branch 2 at q = (1/21, 0, 0), ×6, 10 cm⁻¹, 2.2 km/s, 26 ps, 1.5%; branch 2 at q = (1/21, 1/21, 1/3), ×12, 18 cm⁻¹, 2.0 km/s, 18 ps, 1.3%; branch 1 at q = (1/21, 1/21, 1/3), ×12, 17 cm⁻¹, 1.8 km/s, 22 ps, 1.3%. The modes nearest Γ also stand for the longer waves that the mesh misses, so their shares, and those of the lowest frequencies, depend on the mesh. The four-phonon rates are sampled at random, so the lifetime and share of a mode that is scattered mostly that way can be far off.", "It would be 48% higher without four-phonon scattering, the same with one isotope of each element, and the same by relaxation times. Tunnelling between modes gives 14% of it, or 0.13 W/(m K), which is left out of the shares of the heat above. Our own correction for the longest sound waves, which phono3py's mesh samples poorly, gives 6% of the conductivity. In grains of 100 nm, whose walls scatter every phonon, it is 0.81 W/(m K), or 89% as much. Of the heat in those grains, tunnelling aside, half is carried below 84 cm⁻¹ and nine tenths below 178, and the lowest three branches carry 31%. With the bulk crystal's tunnelling, the conductivity within such a grain is 0.97 W/(m K) along a, 0.97 along b and 0.48 along c. Tunnelling isn't calculated again for the mean values without four-phonon scattering, with one isotope of each element and in grains, but is held at 0.13 W/(m K).", "By the fitted force constants, the lowest optical mode at Γ is 45 cm⁻¹, moving the atoms mostly perpendicular to c, with 50% of its kinetic energy on Tl, 39% on Nd and 11% on S; and the lowest mode of the waves that double the cell, at q = (0, 0, 3/2), is 32 cm⁻¹, moving the atoms mostly perpendicular to c, with 100% of its kinetic energy on Tl. Under 40 cm⁻¹ the fit can be off by tens of cm⁻¹, and can hide a weak instability.", "At 600 K its phonons are strongly damped. Heat then also shifts their frequencies, which is left out, and can change the value by a third or more. The 4f levels of Nd, which scatter phonons and hold heat in a real crystal, are left out.", "A separate calculation of its harmonic spectrum, by frozen waves, found no imaginary mode at its own wavevectors."]}, "run_times": {"this_property": ["Drawing of randomly displaced supercells: 1 s on 4 vCPUs (AMD EPYC).", "Our DFT code, r²SCAN+rVV10 single point, 68 runs: from 7 s (20 atoms, 18 k-points) to 24 s (32 atoms, 24 k-points) on 16 vCPUs (AMD EPYC), summing to 13 min.", "Our DFT code, r²SCAN+rVV10 single point, 44 runs: from 8 s (16 atoms, 2×2×2 k-mesh) to 25 s (28 atoms, 8 k-points) on 4 vCPUs (AMD EPYC), summing to 12 min.", "Our DFT code, r²SCAN DFPT permittivity and Born charges with their ground state (4 atoms, 196 k-points, 256-point k-mesh for the field's response in a reduced basis, 1,920-point k-mesh for the sum of the electric susceptibility): 2.4 min on 4 vCPUs (AMD EPYC).", "phono3py and FourPhonon, phonon Boltzmann transport with three-phonon scattering and randomly sampled four-phonon processes, after a fit of force constants to given forces (4 atoms, 3,969 three-phonon q-points): 3.2 min on 16 vCPUs (AMD EPYC).", "Together these used 5.4 vCPU-hours."]}}